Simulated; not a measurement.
{"formula": "Mg(HSeO3)2·4H2O", "space_group": "C2/c", "property": "lattice thermal conductivity", "of": {"temperature_K": 600}, "method": {"name": "the phonons' Boltzmann equation with three-phonon, four-phonon and isotope scattering, and wave-like tunnelling between branches, on forces from r²SCAN+rVV10", "program": "The DFT code, phono3py 4.13 and FourPhonon 1.3, with our own scripts for the force constants", "known_error": "In our tests near 300 K, some in PBEsol, crystals that were too anharmonic for this method or had imaginary modes came out at 0.3 to 4 times the measured value."}, "notes": ["The crystal is taken as perfectly ordered, and any mixing of its elements on one kind of site, as in a solid solution, would usually lower the conductivity, and greatly if their masses differ widely.", "An element's sites are numbered in the order in which the structure lists them.", "Wavevectors q are in the reciprocal axes of the conventional cell.", "The remaining notes are on the crystal's structure and ground state.", "The gap in r²SCAN+rVV10 is typically 20 to 30% too narrow, by our tests."], "caution": "Some of these results are doubtful; see the notes after them.", "values": {"conductivity_W_per_m_K": null}, "structure": {"cell": {"a": 14.54, "b": 7.403, "c": 10.939, "beta": 126.89}, "sites": [["Mg", "4e", 0, 0.0313, 0.25], ["H", "8f", 0.0596, 0.3809, 0.3328], ["H", "8f", 0.0618, 0.3195, 0.8316], ["H", "8f", 0.176, 0.4317, 0.064], ["H", "8f", 0.1792, 0.2291, 0.2272], ["H", "8f", 0.2323, 0.4878, 0.9834], ["Se", "8f", 0.1377, 0.135, 0.6131], ["O", "4e", 0, 0.3031, 0.25], ["O", "4e", 0, 0.7581, 0.25], ["O", "8f", 0.1129, 0.037, 0.1898], ["O", "8f", 0.1398, 0.0339, 0.4782], ["O", "8f", 0.1579, 0.4687, 0.9658], ["O", "8f", 0.2108, 0.3545, 0.2399]], "relaxed_in": "r²SCAN+rVV10", "starting_structure": "a calculated one from the Materials Project"}, "ground_state": {"method": "r²SCAN+rVV10", "program": "dft", "energy_above_hull_meV_per_atom": 0, "magnetic_order": "none"}, "notes_on_the_results": {"notes": ["The conductivity isn't settled, since the calculation gives its phonons a mean width of 46.5% of their frequencies, counting none as over 100%, which is too wide for the method, whose limit is 8%. That width may be the method's error, since the crystal has stiff bonds, with phonons up to 3517 cm⁻¹, and where such bonds swing, as in a molecular ion, this method can overstate four-phonon scattering. Without four-phonon scattering, whose calculated rates are unsure once they are so high, the mean width would be 7.8%. The fitted force constants give no imaginary phonon.", "Much of the heat would pass by tunnelling between modes, which this method overestimates in a crystal of weakly bound layers, chains or molecules. The solution itself came to 2.15 W/(m K), as a mean over directions. That and the figures below may be far off, and count as no values. In our tests, crystals that were too anharmonic mostly came out at 0.4 to 0.9 times their measured conductivities, but CuI at 4 times. The force constants were fitted to the forces in 70 randomly displaced supercells, with Born charges found by perturbation theory with r²SCAN.", "By direction, the solution came to 1.96 W/(m K) along a, 1.88 along b and 2.24 along c, and its principal values are 1.88, 1.93 and 2.63. The lowest lies along b. The lowest isn't settled, since much of it is tunnelling between modes, which this method overestimates across weakly bound layers or chains. The middle principal value, 1.93, may be too high, since 94% of it is tunnelling between modes, which this method overestimates across weakly bound chains or molecules.", "The heat capacity is 2.90 MJ/(m³ K). In displacements as large as classical thermal motion's, the cubic forces are 28% of the harmonic ones. The strongest bonds set that figure, which says little of a loosely held atom. Over all the modes, most of which carry little heat, the phonons' widths are on average 46.5% of their frequencies, and would be 7.8% without four-phonon scattering. Four-phonon collisions make 62% of the scattering of those that carry the heat.", "Half of the heat is carried by phonons below 44 cm⁻¹, and nine tenths below 323, in a spectrum that reaches 3517 and whose widest gap runs from 1734 to 2893. Half is carried by free paths of over 1.1 nm, in modes that hold 0.83% of the heat capacity. Half is carried by phonons that are faster than 1.8 km/s, and half by those that live longer than 0.63 ps. These medians follow whichever modes still carry the heat, so more scattering can raise them.", "By frequency, in steps of 50 cm⁻¹ from zero, the shares of the heat are 55, 14, 4, 4, 4, 5, 6 and 3%, with 5% above 400. By branch, counted from the lowest at each wavevector, the first 6 carry 20, 28, 9, 4, 2 and 1%, and the other 132 together 36%.", "These are the 8 modes with the largest shares of the heat on this mesh of 90 wavevectors, each with its number of equivalent wavevectors, its frequency, speed and lifetime, and their joint share: branch 2 at q = (0, 1/5, 0), ×2, 18 cm⁻¹, 2.0 km/s, 4.6 ps, 5.0%; branch 1 at q = (1/3, 0, 0), ×2, 19 cm⁻¹, 2.0 km/s, 3.6 ps, 3.9%; branch 2 at q = (1/3, 1/5, 0), ×4, 28 cm⁻¹, 2.2 km/s, 1.7 ps, 3.8%; branch 3 at q = (0, 1/5, 0), ×2, 34 cm⁻¹, 3.5 km/s, 1.1 ps, 3.5%; branch 2 at q = (1/3, 1/5, −1/3), ×4, 34 cm⁻¹, 2.2 km/s, 1.4 ps, 3.3%; branch 2 at q = (1/3, 0, −1/3), ×2, 27 cm⁻¹, 2.6 km/s, 1.2 ps, 2.5%; branch 3 at q = (1/3, 0, 0), ×2, 41 cm⁻¹, 3.3 km/s, 0.83 ps, 2.5%; branch 2 at q = (0, 0, 1/3), ×2, 30 cm⁻¹, 1.9 km/s, 2.2 ps, 2.4%. The modes nearest Γ also stand for the longer waves that the mesh misses, so their shares, and those of the lowest frequencies, depend on the mesh. The four-phonon rates are sampled at random, so the lifetime and share of a mode that is scattered mostly that way can be far off.", "It would be 15% higher without four-phonon scattering, the same with one isotope of each element, and the same by relaxation times, which treat every collision as resisting the flow. Tunnelling between modes gives 94% of it, or 2.0 W/(m K), which is left out of the shares of the heat above. In grains of 100 nm, whose walls scatter every phonon, it is 2.14 W/(m K), or 100% as much. That includes 2.0 W/(m K) of tunnelling, which was calculated again with the walls' scattering added to the modes' widths. Of the heat in those grains, tunnelling aside, half is carried below 47 cm⁻¹ and nine tenths below 326, and the lowest three branches carry 56%. Tunnelling isn't calculated again for the mean values without four-phonon scattering and with one isotope of each element, but is held at 2.0 W/(m K).", "By the fitted force constants, the lowest optical mode at Γ is 57 cm⁻¹, with 59% of its kinetic energy on Se and 37% on O (18% on O6); and the lowest mode of the waves that double the cell, at q = (1/2, 1/2, 0), is 33 cm⁻¹, moving the atoms mostly along c, with 46% of its kinetic energy on Se and 45% on O (10% on O3). Under 40 cm⁻¹ the fit can be off by tens of cm⁻¹, and can hide a weak instability. A mode can be low because its atoms are heavy, so these shares needn't show which atom is held most loosely.", "At 600 K its phonons are strongly damped. Heat then also shifts their frequencies, which is left out, and can change the value by a third or more. The widths and the four-phonon share may be too high, and the conductivity too low, since the crystal has stiff bonds, with phonons up to 3517 cm⁻¹, and where such bonds swing, as in a molecular ion, this method can overstate four-phonon scattering. Hydrogen's zero-point motion is large, and its effect on the force constants is left out. In our test, r²SCAN gave LiH 1.5 times its measured conductivity, and NaH 3 times a pressed pellet's.", "A separate calculation of its harmonic spectrum, by frozen waves, found no imaginary mode at its own wavevectors."]}, "run_times": {"this_property": ["Drawing of randomly displaced supercells: 6 s on 4 vCPUs (AMD EPYC).", "r²SCAN+rVV10 single point, 74 runs: from 8 s (138 atoms, 2 k-points) to 82 s (230 atoms, 6 k-points) on 16 vCPUs, summing to 28 min.", "r²SCAN DFPT permittivity and Born charges with their ground state (46 atoms, 24 k-points, further k-points of its own for the field's response): 24 s on 16 vCPUs (Intel Xeon).", "phono3py and FourPhonon, phonon Boltzmann transport with three-phonon scattering and randomly sampled four-phonon processes, after a fit of force constants to given forces (46 atoms, 90 three-phonon q-points): 18 min on 16 vCPUs (AMD EPYC).", "Together these used 13 vCPU-hours."]}}